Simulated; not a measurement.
{"formula": "Cs2TaCl4F2", "space_group": "C2/m", "property": "Bader charges", "method": {"name": "r²SCAN+rVV10, with Bader's analysis of the density", "program": "our DFT code", "known_error": "In our tests on over 100 crystals, our DFT code's and VASP's mean charges of an element differed by 0.01 e in the median, and by about 0.3 e at most, in perchlorates, where our DFT code's match a calculation with all the electrons."}, "notes": ["A Bader charge is not an oxidation state: in a salt it's usually smaller, and in an alloy it also counts how the atoms share the space.", "Our own script averages the atoms' charges, and gives any maximum of the density on a bond between two like atoms of a non-metal or metalloid to those atoms.", "The values leave out spin–orbit coupling.", "The remaining notes are on the crystal's structure and ground state.", "Without a U, the gap in r²SCAN+rVV10 of a compound with moments on an open d shell can be several times too narrow.", "The magnetic orders were compared without spin–orbit coupling, which is strong on Ta, and can change which is lowest.", "r²SCAN+rVV10 can choose the wrong magnetic order, or give one to a crystal that really has none."], "structure": {"cell": {"a": 9.613, "b": 10.295, "c": 7.079, "beta": 133.27}, "sites": [["Cs", "4g", 0, 0.221, 0], ["Ta", "2c", 0, 0, 0.5], ["Cl", "4h", 0, 0.2379, 0.5], ["Cl", "4i", 0.2752, 0, 0.9692], ["F", "4i", 0.1624, 0, 0.4338]], "relaxed_in": "r²SCAN+rVV10", "starting_structure": "a calculated one, made by putting other elements into a structure from the Materials Project or the Crystallography Open Database and relaxing it with the learned potential PET-OMat"}, "values": {"mean_charges_e": {"Cs": 0.89, "Ta": 2.49, "Cl": -0.7, "F": -0.73}, "mean_basin_volumes_Å3": {"Cs": 36.4, "Ta": 11.6, "Cl": 32.2, "F": 17.8}}, "ground_state": {"method": "r²SCAN+rVV10", "program": "our DFT code", "energy_above_hull_meV_per_atom": 18, "magnetic_order": "antiferromagnetic"}, "notes_on_the_results": {"notes": ["The basins leave out 2% of the cell, where the density is under 0.001 electrons per bohr³."]}, "run_times": {"this_property": ["Our DFT code, r²SCAN+rVV10 single point with Bader charges (18 atoms, 72 k-points, spin-polarised): 53 s on 16 vCPUs (Intel Xeon)."]}}